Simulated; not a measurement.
{"formula": "MgAl2Te2Se2", "space_group": "C2", "property": "electronic permittivity and Born charges", "method": {"name": "HSE06 perturbation theory, with the ions held, on the structure from r²SCAN+rVV10", "program": "dft", "known_error": "In our tests of HSE06 on 19 crystals without moments, the electronic permittivity was typically 2% from the measured one, and at worst 35% too low."}, "notes": ["The indices and the reflectance, at normal incidence, hold well below the gap and above the vibrations, and the polarisability is by Clausius and Mossotti's relation. A single permittivity is a mean over directions, and the single index and the reflectance follow from the mean electronic permittivity. The principal indices are listed lowest first, and the birefringence is their spread.", "Tensors have x along a and y in the plane of a and b, and a Born tensor is that of the atom at its site's listed position, with a row for each direction of the field. An element's sites are numbered in the structure's order.", "The structure's stability wasn't tested in HSE06.", "The values leave out spin–orbit coupling.", "The remaining notes are on the crystal's structure and ground state.", "The gap in r²SCAN+rVV10 is typically 20 to 30% too narrow, by our tests.", "With spin–orbit coupling a gap in r²SCAN+rVV10 is usually too narrow, so it needn't be nearer the real one than the gap without."], "structure": {"cell": {"a": 8.35, "b": 11.125, "c": 5.927, "beta": 133.2}, "sites": [["Mg", "2a", 0, 0, 0], ["Al", "2a", 0, 0.4936, 0], ["Al", "2b", 0, 0.7287, 0.5], ["Te", "4c", 0.2256, 0.3515, 0.4817], ["Se", "4c", 0.2258, 0.6212, 0.984]], "relaxed_in": "r²SCAN+rVV10", "starting_structure": "a calculated one from the Open Quantum Materials Database"}, "values": {"electronic_permittivity": 5.66, "refractive_index": 2.38, "principal_refractive_indices": [2.37, 2.382, 2.385], "birefringence": 0.015, "reflectance_below_the_gap": 0.167, "electronic_polarisability_Å3_per_formula_unit": 29.1, "electronic_permittivity_tensor": [[5.65, 0, -0.03], [0, 5.69, 0], [-0.03, 0, 5.64]], "born_charges_e": [{"site": "Mg", "mean": 2.07, "tensor": [[2.16, 0, -0.15], [0, 1.85, 0], [0.39, 0, 2.19]]}, {"site": "Al1", "mean": 2.48, "tensor": [[2.36, 0, 0.43], [0, 2.58, 0], [-0.6, 0, 2.49]]}, {"site": "Al2", "mean": 2.41, "tensor": [[2.33, 0, -0.29], [0, 2.62, 0], [0.34, 0, 2.29]]}, {"site": "Te", "mean": -1.55, "tensor": [[-1.21, 0.63, -0.16], [0.46, -1.58, 0.05], [-0.21, 0.06, -1.85]]}, {"site": "Se", "mean": -1.93, "tensor": [[-2.22, -0.21, 0.16], [-0.2, -1.95, 0.63], [0.15, 0.51, -1.63]]}]}, "ground_state": {"method": "r²SCAN+rVV10", "program": "dft", "energy_above_hull_meV_per_atom": 14, "magnetic_order": "none"}, "run_times": {"this_property": ["HSE06 single point (7 atoms, 3×3×3 k-mesh): 15 s on 16 vCPUs (AMD EPYC).", "HSE06 DFPT permittivity and Born charges with their ground state (7 atoms, 3×3×3 k-mesh, further k-points of its own for the field's response): 1.9 min on 16 vCPUs (AMD EPYC).", "Together these used 35 vCPU-minutes."]}}